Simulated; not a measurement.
{"material": "amorphous In₂O₃", "defect": "Mg in place of In", "method": "These results are calculated by density functional theory, in the hybrid HSE06 unless a key names another functional. The film is modelled by 6 periodic cells, with no surface, which were chosen from 8 for a low energy and a wide gap. First the learned potential PET-MAD-S 1.6 quenched them from the melt at about 60 K/ps, with springs to keep hot anions from pairing. r²SCAN then aged each by keeping whichever of over 100 local disturbances lowered it, and r²SCAN+rVV10 relaxed it to zero stress. Plain r²SCAN then relaxed its atoms once more. Each site is a random In atom of a cell. The film only relaxes about the defect, and isn't melted or annealed with it, so an impurity that was there during growth may be bonded otherwise. Our plane-wave PAW DFT code relaxed each charge at fixed volume and spin, first in r²SCAN (500 eV) from distorted starts and from the neighbouring charges' structures, and then in HSE06 (450 eV) from the best of those, at the k-point (¼, ¼, ¼), with Γ too for the band edges. Spin–orbit coupling and zero-point motion are left out. Charged cells have Kumagai and Oba's correction, and vertical levels that of Gake et al., both in our own code, with the film's dielectric constants from perturbation theory in r²SCAN, at Γ in one to three of its cells.", "known_error": "In our tests, mostly on vacancies, H and main-group guests in oxides and nitrides, a site's thermodynamic level in HSE06 moved by 0.05 eV in VASP at the same structures (root mean square), by 0.2 in a cell four times as large, and by 0.2 with 60% more starts, which moved a mean of six sites by 0.1. Most hardly moved, and a few by 1 eV or more. Those starts moved HSE06's vertical levels by 0.4 eV, and formation energies in both HSE06 and r²SCAN by 0.2, apart from two sites in Si₃N₄. Where we compared them, HSE06's gaps of such cells lay from about 1.5 eV under measured ones (SiO₂ and AlN) to about 1 over (Nb₂O₅), so whether a level near an edge is in a real film's gap isn't settled.", "check_against_measurements": "In HSE06, eleven vertical levels in amorphous oxides were 0.9 eV from measured absorption, photoemission and detrapping energies (root mean square), which misses our bar of 0.6, though an absorption also has the attraction that these leave out. The error in a change was 1.2 eV, against 2.1 for predicting none. HSE06's thermodynamic levels in two silicate glasses failed against redox potentials in melts: under 80% of pairs were in order, and changes were worse than predicting none. A melt compensates each charge and these cells don't, and the errors follow the defect's charge, by about 1 eV for each unit.", "definitions": "A level is the Fermi level at which two relaxed charges are equal in energy, whatever barrier lies between them. A vertical level keeps the atoms of its first charge, and has no attraction between electron and hole. Each method's edges are its own highest filled and lowest empty levels of the same cell with nothing added. They can be tail states, and they and the film's own traps can lie on the miscoordinated atoms that a fast quench leaves. U is the level at which a charge gains an electron less that at which it loses one. It is given only at sites where every carrier is on or beside the defect, and the spin on the Mg changes in both steps with no bond between anions made or broken, so its mean needn't be the difference of the mean levels. A carrier counts as spread if under about half of it lies in a sphere of 15 atoms' volume. So small a cell can't hold a shallow, hydrogen-like state. A state with no unpaired electron is spin-restricted. Each method has its own state of each charge, which is the lowest that it found, except that one with a spread carrier has to be 0.7 eV lower to count, and one with a carrier trapped elsewhere 0.5 eV. Charges that weren't tried can be lower, as the film itself can trap further carriers. A bond is any contact within 0.45 Å of the covalent radii's sum that no third atom bridges at over 80°. Formation energies have the Fermi level at the method's own valence edge, and exchange atoms with hcp Mg and tetragonal In. They leave out what the glass itself gained, where undoing the defect shows a gain. If the Mg held all the change, its formal valence would be the charge plus 3. An atom's spin or share is that in its Voronoi cell.", "charges_tried": ["0", "−1"], "site": "2 of 6", "place_angstrom": [10.09, 4.4, 3.82], "bonds_of_the_In_that_was_there_in_r2scan": "O at 2.09, O at 2.10, O at 2.11, O at 2.14, O at 2.14 Å", "the_host_cells_atoms_by_number_of_bonds_in_r2scan": {"In": {"5": 19, "6": 22, "7": 1}, "O": {"3": 18, "4": 45}}, "structure_before_relaxing_made_from_the_r2scan_host": {"lattice_angstrom": [[11.011, 0.068, -0.165], [0.068, 11.144, -0.133], [-0.165, -0.133, 11.095]], "positions_angstrom": {"In1": [7.03, -0.02, 6.07], "In2": [4.35, 1.04, 2.38], "In3": [1.5, 3.74, 6.11], "In4": [4.07, 0.59, 5.66], "In5": [9.76, 1.9, 5.85], "In6": [2.06, 3.99, 1.46], "In7": [8.96, 6.76, 9.19], "In8": [4.43, 3.68, 4.16], "In9": [1.28, 1.37, 3.25], "In10": [10.32, 9.56, 10.02], "In11": [4.22, 0.92, 9.65], "In12": [7.34, 2.62, 3.41], "In13": [8.69, 1.76, 9.04], "In14": [-0.02, 4.13, 9.11], "In15": [7.25, 8.34, 1.1], "In16": [4.7, 8.83, 3.57], "In17": [3.18, 4.11, 9.5], "In18": [7.63, 0.73, 0.72], "In19": [4.25, 5.98, 6.35], "In20": [1.49, 9.85, 4.96], "In21": [9.9, 9.94, 6.85], "In22": [6.92, 6.03, 3.45], "In23": [5.56, 6.45, 9.33], "In24": [1.92, 6.56, 4.07], "In25": [0.68, 6.75, 7.15], "In26": [6.13, 3.58, 0.26], "In27": [6.62, 7.95, 6.31], "In28": [1.81, 6.92, 10.54], "In29": [9.26, 10.92, 3.19], "In30": [5.74, 3.12, 7.5], "In31": [9.79, 3.22, 0.81], "In32": [9.64, 7.81, 4.27], "In33": [10.13, 6.5, 1.19], "In34": [7.06, 9.64, 9.37], "In35": [8.12, 4.97, 6.66], "In36": [1.24, 9.05, 1.87], "In37": [1.43, 0.95, 7.62], "In38": [1.14, 0.89, 10.77], "In39": [4.53, 5.98, 1.22], "In40": [3.15, 8.77, 7.74], "In41": [4.33, 9.76, 0.11], "O42": [5.11, 10.19, 2.05], "O43": [9.52, 5.24, 10.54], "O44": [8.65, 11.01, 9.92], "O45": [2.85, 0.16, 3.95], "O46": [2.54, 7.28, 6.13], "O47": [4.61, 4.86, 8.09], "O48": [2.59, 8.57, 3.64], "O49": [8.52, 7.2, 2.42], "O50": [8.08, 10.14, 1.71], "O51": [0.18, 7.49, 3.02], "O52": [2.35, 1.99, 9.32], "O53": [7.79, 3.33, 7.94], "O54": [5.53, 1.05, 7.16], "O55": [5.88, -0.08, 10.57], "O56": [8.72, 9.61, 4.87], "O57": [3.71, 6.19, 10.29], "O58": [3.35, 0.65, 0.51], "O59": [6.16, 1.99, 1.69], "O60": [5.39, 7.1, 4.83], "O61": [9.91, 8.45, 8.28], "O62": [7.83, 2.53, 10.87], "O63": [9.98, 5.62, 7.68], "O64": [8.27, 4.38, 2.69], "O65": [6.4, 5.63, 0.02], "O66": [8.12, 6.62, 5.2], "O67": [0.27, 2.66, 4.56], "O68": [1.69, 4.87, 7.91], "O69": [3.0, 2.7, 2.93], "O70": [0.55, 10.55, 0.57], "O71": [0.06, 2.7, 7.42], "O72": [5.48, 9.96, 5.2], "O73": [7.41, 9.51, 7.35], "O74": [1.59, 7.82, 8.71], "O75": [5.72, 7.46, 2.23], "O76": [2.99, 4.85, 5.04], "O77": [5.36, 1.8, 4.26], "O78": [8.74, 3.63, 5.21], "O79": [0.32, 10.54, 3.27], "O80": [2.81, 2.13, 6.41], "O81": [2.68, 5.85, 2.25], "O82": [4.92, 7.66, 7.63], "O83": [0.08, 0.13, 6.09], "O84": [0.31, 5.56, 5.18], "O85": [8.73, 0.65, 7.25], "O86": [5.87, 4.4, 5.75], "O87": [5.76, 8.32, 10.48], "O88": [10.94, 4.69, 1.92], "O89": [8.12, 1.07, 4.62], "O90": [10.43, 2.46, 10.0], "O91": [9.04, 1.66, 2.17], "O92": [0.21, 7.83, 0.25], "O93": [3.97, 3.93, 0.47], "O94": [3.68, 10.12, 9.2], "O95": [0.08, 8.41, 5.86], "O96": [0.82, 2.22, 1.38], "O97": [8.41, 8.28, 10.51], "O98": [1.36, 4.76, 10.62], "O99": [7.26, 6.47, 7.96], "O100": [0.39, 10.95, 8.88], "O101": [2.91, 8.42, 0.78], "O102": [5.14, 2.74, 9.5], "O103": [5.55, 4.65, 2.72], "O104": [2.72, 10.44, 6.56], "Mg105": [10.09, 4.4, 3.82]}}, "gap_in_hse06_ev": 2.09, "gap_in_r2scan_ev": 1.08, "levels": [{"charges": "0/−1", "above_valence_edge_in_hse06_ev": 1.13, "below_conduction_edge_in_hse06_ev": 0.97, "above_valence_edge_in_r2scan_ev": 0.34, "notes_on_hse06": ["Here the spin changes on the atoms beside the Mg, and hardly on the Mg itself."]}], "vertical_levels": [{"from_charge": "0", "to_charge": "−1", "above_valence_edge_in_hse06_ev": 2.82, "below_conduction_edge_in_hse06_ev": -0.73, "notes_on_hse06": ["Here it lies within the conduction band."]}], "states_in_hse06": [{"charge": "0", "unpaired_electrons": 1, "carriers": "on or beside the defect", "lowest_of_the_charges_tried_at_fermi_levels": "below 1.13 eV", "formation_energy_in_r2scan_ev": -0.95, "bonds_of_the_added_Mg": "O at 1.99, O at 2.00, O at 2.00, O at 2.02, O at 2.08 Å", "atoms_with_most_spin": [{"atom": "O64", "spin": 0.59, "from_the_added_atom_angstrom": 2.1, "bonds": "Mg at 2.08, In at 2.08, In at 2.23 Å"}, {"atom": "O78", "spin": 0.39, "from_the_added_atom_angstrom": 2.0, "bonds": "Mg at 2.00, In at 2.05, In at 2.12 Å"}], "other_minima": [{"uncorrected_energy_over_this_in_hse06_ev": 0.23, "unpaired_electrons": 1}], "unpaired_electrons_tried_in_either_method": [1], "starts": {"HSE06": 3, "r²SCAN": 8}, "largest_force_ev_per_angstrom": 0.014, "relaxed_positions_of_atoms_that_moved_over_0.15_angstrom": {"In22": [6.85, 6.07, 3.59], "O64": [8.25, 4.36, 3.3], "O78": [8.92, 3.77, 5.24], "O88": [10.81, 4.61, 1.97], "Mg105": [10.25, 4.35, 3.86]}}, {"charge": "−1", "unpaired_electrons": 0, "lowest_of_the_charges_tried_at_fermi_levels": "above 1.13 eV", "formation_energy_in_r2scan_ev": -0.61, "correction_included_in_hse06_ev": 0.24, "bonds_of_the_added_Mg": "O at 2.02, O at 2.03, O at 2.04, O at 2.10, O at 2.11 Å", "unpaired_electrons_tried_in_either_method": [0], "starts": {"HSE06": 1, "r²SCAN": 7}, "largest_force_ev_per_angstrom": 0.009}]}